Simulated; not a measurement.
{"formula": "C12H8CdN2O4S", "space_group": "P-42_1m", "property": "Raman spectrum", "method": {"name": "harmonic modes at Γ, from force constants by displacements in r²SCAN+rVV10, and Born charges and Raman tensors by perturbation theory in r²SCAN, with Placzek's formula for a powder's areas at 532 nm and 300 K, off resonance", "program": "The DFT code, with our own scripts for the modes, their symmetries and their areas", "known_error": "In our tests on 40 insulators, half of 110 measured Raman lines were met within 1.4%, and nine in ten within 7%; none of those crystals had an imaginary mode at Γ."}, "notes": ["Strongest means of largest area. Widths aren't calculated, and a narrow line may stand taller.", "Only a few kinds of bond are examined in naming a mode's motion, so it may also stretch others.", "Polar modes are given at their transverse frequencies, with only the Raman area that is scattered within about 15 cm⁻¹ of those. Their longitudinal and oblique waves scatter at other frequencies, and are left out of the lines, the total and the shares.", "Stability away from Γ wasn't calculated.", "The remaining notes are on the crystal's structure and ground state.", "The gap in r²SCAN+rVV10 is typically 20 to 30% too narrow, by our tests."], "caution": "Some of these results are doubtful; see the notes after them.", "structure": {"cell": {"a": 6.857, "c": 14.312}, "sites": [["N", "2c", 0, 0.5, 0.1275], ["N", "2c", 0, 0.5, 0.7987], ["H", "4e", 0.2128, 0.7128, 0.1341], ["H", "4e", 0.2116, 0.7116, 0.7937], ["H", "4e", 0.2222, 0.7222, 0.3075], ["H", "4e", 0.222, 0.722, 0.6183], ["Cd", "2c", 0, 0.5, 0.966], ["C", "2c", 0, 0.5, 0.322], ["C", "2c", 0, 0.5, 0.4208], ["C", "2c", 0, 0.5, 0.5055], ["C", "2c", 0, 0.5, 0.6042], ["C", "4e", 0.1191, 0.6191, 0.175], ["C", "4e", 0.1189, 0.6189, 0.7514], ["C", "4e", 0.124, 0.624, 0.2716], ["C", "4e", 0.1241, 0.6241, 0.6546], ["O", "8f", 0.0168, 0.8268, 0.9387], ["S", "2a", 0, 0, 0]], "relaxed_in": "r²SCAN+rVV10", "starting_structure": "a measured one from the Crystallography Open Database"}, "values": {"lines_allowed_by_symmetry": 109, "strongest_line_cm-1": null, "strongest_line_percent_of_area": null, "strongest_line_efficiency_1e-9_per_cm_per_sr": null, "total_efficiency_1e-9_per_cm_per_sr": null, "lines": [{"frequency_cm-1": 24, "symmetry": "B1", "area_percent_of_strongest": null, "kinetic_energy_and_motion": "C 72%, H 20%; turns C₁₂H₈N₂ groups"}, {"frequency_cm-1": 30, "symmetry": "E", "area_percent_of_strongest": null, "kinetic_energy_and_motion": "C 40%, Cd 35%, O 20%"}, {"frequency_cm-1": 49, "symmetry": "E", "area_percent_of_strongest": null, "kinetic_energy_and_motion": "Cd 51%, C 30%"}, {"frequency_cm-1": 62, "symmetry": "A1", "area_percent_of_strongest": null, "kinetic_energy_and_motion": "C 43%, Cd 42%"}, {"frequency_cm-1": 67, "symmetry": "B1", "area_percent_of_strongest": null, "kinetic_energy_and_motion": "C 38%, O 34%, S 19%"}, {"frequency_cm-1": 68, "symmetry": "E", "area_percent_of_strongest": null, "kinetic_energy_and_motion": "C 68%; shifts C₁₂H₈N₂ groups"}, {"frequency_cm-1": 78, "symmetry": "E", "area_percent_of_strongest": null, "kinetic_energy_and_motion": "C 70%; turns C₁₂H₈N₂ groups"}, {"frequency_cm-1": 96, "symmetry": "E", "area_percent_of_strongest": null, "kinetic_energy_and_motion": "C 36%, O 36%"}, {"frequency_cm-1": 100, "symmetry": "E", "area_percent_of_strongest": null, "kinetic_energy_and_motion": "O 54%, C 30%"}, {"frequency_cm-1": 104, "symmetry": "B1", "area_percent_of_strongest": null, "kinetic_energy_and_motion": "C 47%, O 27%; bends C₁₂H₈N₂ groups"}, {"frequency_cm-1": 112, "symmetry": "E", "area_percent_of_strongest": null, "kinetic_energy_and_motion": "C 65%, N 19%; turns C₁₂H₈N₂ groups"}, {"frequency_cm-1": 124, "symmetry": "B2", "area_percent_of_strongest": null, "kinetic_energy_and_motion": "O 48%, S 27%; shifts SO₄ groups"}, {"frequency_cm-1": 136, "symmetry": "A1", "area_percent_of_strongest": null, "kinetic_energy_and_motion": "O 95%; turns SO₄ groups"}, {"frequency_cm-1": 137, "symmetry": "E", "area_percent_of_strongest": null, "kinetic_energy_and_motion": "C 48%, N 23%, O 17%; bends C₁₂H₈N₂ groups"}, {"frequency_cm-1": 147, "symmetry": "E", "area_percent_of_strongest": null, "kinetic_energy_and_motion": "C 34%, O 22%, N 18%"}, {"frequency_cm-1": 168, "symmetry": "A1", "area_percent_of_strongest": null, "kinetic_energy_and_motion": "Cd 54%, C 39%"}, {"frequency_cm-1": 171, "symmetry": "B2", "area_percent_of_strongest": null, "kinetic_energy_and_motion": "Cd 58%, C 36%"}, {"frequency_cm-1": 177, "symmetry": "E", "area_percent_of_strongest": null, "kinetic_energy_and_motion": "C 58%, N 34%; bends C₁₂H₈N₂ groups"}, {"frequency_cm-1": 184, "symmetry": "E", "area_percent_of_strongest": null, "kinetic_energy_and_motion": "C 72%; bends C₁₂H₈N₂ groups"}, {"frequency_cm-1": 250, "symmetry": "E", "area_percent_of_strongest": null, "kinetic_energy_and_motion": "O 67%, Cd 20%; stretches Cd–O"}, {"frequency_cm-1": 267, "symmetry": "E", "area_percent_of_strongest": null, "kinetic_energy_and_motion": "O 67%, Cd 21%; stretches Cd–O"}, {"frequency_cm-1": 295, "symmetry": "E", "area_percent_of_strongest": null, "kinetic_energy_and_motion": "C 67%, N 26%; bends C₁₂H₈N₂ groups"}, {"frequency_cm-1": 300, "symmetry": "A1", "area_percent_of_strongest": null, "kinetic_energy_and_motion": "C 69%, N 24%; bends C₁₂H₈N₂ groups"}, {"frequency_cm-1": 302, "symmetry": "B2", "area_percent_of_strongest": null, "kinetic_energy_and_motion": "C 70%, N 24%; bends C₁₂H₈N₂ groups"}, {"frequency_cm-1": 373, "symmetry": "B1", "area_percent_of_strongest": null, "kinetic_energy_and_motion": "C 64%, H 33%; bends C₁₂H₈N₂ groups"}, {"frequency_cm-1": 382, "symmetry": "B1", "area_percent_of_strongest": null, "kinetic_energy_and_motion": "C 66%, H 33%; bends C₁₂H₈N₂ groups"}, {"frequency_cm-1": 404, "symmetry": "E", "area_percent_of_strongest": null, "kinetic_energy_and_motion": "C 75%, N 18%; bends C₁₂H₈N₂ groups"}, {"frequency_cm-1": 416, "symmetry": "B1", "area_percent_of_strongest": null, "kinetic_energy_and_motion": "O 97%; bends SO₄ groups"}, {"frequency_cm-1": 435, "symmetry": "B2", "area_percent_of_strongest": null, "kinetic_energy_and_motion": "O 100%; bends SO₄ groups"}, {"frequency_cm-1": 478, "symmetry": "A1", "area_percent_of_strongest": null, "kinetic_energy_and_motion": "O 100%; bends SO₄ groups"}, {"frequency_cm-1": 483, "symmetry": "E", "area_percent_of_strongest": null, "kinetic_energy_and_motion": "C 91%; bends C₁₂H₈N₂ groups"}, {"frequency_cm-1": 540, "symmetry": "E", "area_percent_of_strongest": null, "kinetic_energy_and_motion": "C 57%, H 26%, N 16%; bends C₁₂H₈N₂ groups"}, {"frequency_cm-1": 556, "symmetry": "E", "area_percent_of_strongest": null, "kinetic_energy_and_motion": "C 94%; bends C₁₂H₈N₂ groups"}, {"frequency_cm-1": 561, "symmetry": "A1", "area_percent_of_strongest": null, "kinetic_energy_and_motion": "C 70%, N 26%; bends C₁₂H₈N₂ groups"}, {"frequency_cm-1": 562, "symmetry": "B2", "area_percent_of_strongest": null, "kinetic_energy_and_motion": "C 70%, N 26%; bends C₁₂H₈N₂ groups"}, {"frequency_cm-1": 567, "symmetry": "E", "area_percent_of_strongest": null, "kinetic_energy_and_motion": "C 66%, H 21%; bends C₁₂H₈N₂ groups"}, {"frequency_cm-1": 584, "symmetry": "E", "area_percent_of_strongest": null, "kinetic_energy_and_motion": "O 72%, S 25%; bends SO₄ groups"}, {"frequency_cm-1": 591, "symmetry": "E", "area_percent_of_strongest": null, "kinetic_energy_and_motion": "O 75%, S 23%; bends SO₄ groups"}, {"frequency_cm-1": 643, "symmetry": "B1", "area_percent_of_strongest": null, "kinetic_energy_and_motion": "O 77%, S 23%; bends SO₄ groups"}, {"frequency_cm-1": 652, "symmetry": "B2", "area_percent_of_strongest": null, "kinetic_energy_and_motion": "O 78%, S 22%; bends SO₄ groups"}, {"frequency_cm-1": 678, "symmetry": "E", "area_percent_of_strongest": null, "kinetic_energy_and_motion": "C 90%; bends C₁₂H₈N₂ groups"}, {"frequency_cm-1": 681, "symmetry": "E", "area_percent_of_strongest": null, "kinetic_energy_and_motion": "C 91%; bends C₁₂H₈N₂ groups"}, {"frequency_cm-1": 735, "symmetry": "B2", "area_percent_of_strongest": null, "kinetic_energy_and_motion": "C 72%, N 21%"}, {"frequency_cm-1": 735, "symmetry": "A1", "area_percent_of_strongest": null, "kinetic_energy_and_motion": "C 73%, N 20%"}, {"frequency_cm-1": 752, "symmetry": "E", "area_percent_of_strongest": null, "kinetic_energy_and_motion": "C 62%, H 21%, N 17%; bends C₁₂H₈N₂ groups"}, {"frequency_cm-1": 755, "symmetry": "E", "area_percent_of_strongest": null, "kinetic_energy_and_motion": "C 62%, H 20%, N 18%; bends C₁₂H₈N₂ groups"}, {"frequency_cm-1": 825, "symmetry": "E", "area_percent_of_strongest": null, "kinetic_energy_and_motion": "H 64%, C 33%; bends C₁₂H₈N₂ groups"}, {"frequency_cm-1": 838, "symmetry": "E", "area_percent_of_strongest": null, "kinetic_energy_and_motion": "H 66%, C 32%; bends C₁₂H₈N₂ groups"}, {"frequency_cm-1": 860, "symmetry": "B1", "area_percent_of_strongest": null, "kinetic_energy_and_motion": "H 78%, C 21%; bends C₁₂H₈N₂ groups"}, {"frequency_cm-1": 881, "symmetry": "B1", "area_percent_of_strongest": null, "kinetic_energy_and_motion": "H 79%, C 21%; bends C₁₂H₈N₂ groups"}, {"frequency_cm-1": 881, "symmetry": "B2", "area_percent_of_strongest": null, "kinetic_energy_and_motion": "C 85%; stretches C–C"}, {"frequency_cm-1": 882, "symmetry": "A1", "area_percent_of_strongest": null, "kinetic_energy_and_motion": "C 84%; stretches C–C"}, {"frequency_cm-1": 970, "symmetry": "E", "area_percent_of_strongest": null, "kinetic_energy_and_motion": "H 70%, C 28%; bends C₁₂H₈N₂ groups"}, {"frequency_cm-1": 983, "symmetry": "E", "area_percent_of_strongest": null, "kinetic_energy_and_motion": "H 73%, C 26%; bends C₁₂H₈N₂ groups"}, {"frequency_cm-1": 987, "symmetry": "B1", "area_percent_of_strongest": null, "kinetic_energy_and_motion": "H 63%, C 34%; bends C₁₂H₈N₂ groups"}, {"frequency_cm-1": 1001, "symmetry": "B1", "area_percent_of_strongest": null, "kinetic_energy_and_motion": "H 66%, C 34%; bends C₁₂H₈N₂ groups"}, {"frequency_cm-1": 1004, "symmetry": "A1", "area_percent_of_strongest": null, "kinetic_energy_and_motion": "O 96%; stretches S–O symmetrically"}, {"frequency_cm-1": 1024, "symmetry": "B2", "area_percent_of_strongest": null, "kinetic_energy_and_motion": "C 54%, N 40%"}, {"frequency_cm-1": 1025, "symmetry": "A1", "area_percent_of_strongest": null, "kinetic_energy_and_motion": "C 52%, N 39%"}, {"frequency_cm-1": 1031, "symmetry": "B2", "area_percent_of_strongest": null, "kinetic_energy_and_motion": "C 53%, N 41%"}, {"frequency_cm-1": 1032, "symmetry": "A1", "area_percent_of_strongest": null, "kinetic_energy_and_motion": "C 54%, N 41%"}, {"frequency_cm-1": 1084, "symmetry": "B2", "area_percent_of_strongest": null, "kinetic_energy_and_motion": "C 48%, H 46%; bends C₁₂H₈N₂ groups"}, {"frequency_cm-1": 1085, "symmetry": "A1", "area_percent_of_strongest": null, "kinetic_energy_and_motion": "C 48%, H 46%; bends C₁₂H₈N₂ groups"}, {"frequency_cm-1": 1089, "symmetry": "B2", "area_percent_of_strongest": null, "kinetic_energy_and_motion": "C 48%, H 47%; bends C₁₂H₈N₂ groups"}, {"frequency_cm-1": 1090, "symmetry": "A1", "area_percent_of_strongest": null, "kinetic_energy_and_motion": "C 48%, H 47%; bends C₁₂H₈N₂ groups"}, {"frequency_cm-1": 1093, "symmetry": "B1", "area_percent_of_strongest": null, "kinetic_energy_and_motion": "O 55%, S 41%; stretches S–O antisymmetrically"}, {"frequency_cm-1": 1097, "symmetry": "E", "area_percent_of_strongest": null, "kinetic_energy_and_motion": "O 54%, S 42%; stretches S–O antisymmetrically"}, {"frequency_cm-1": 1101, "symmetry": "E", "area_percent_of_strongest": null, "kinetic_energy_and_motion": "H 36%, O 25%, S 19%"}, {"frequency_cm-1": 1114, "symmetry": "E", "area_percent_of_strongest": null, "kinetic_energy_and_motion": "H 49%, C 23%"}, {"frequency_cm-1": 1124, "symmetry": "E", "area_percent_of_strongest": null, "kinetic_energy_and_motion": "H 41%, O 19%, C 19%"}, {"frequency_cm-1": 1163, "symmetry": "B2", "area_percent_of_strongest": null, "kinetic_energy_and_motion": "O 49%, S 36%; stretches S–O antisymmetrically"}, {"frequency_cm-1": 1168, "symmetry": "A1", "area_percent_of_strongest": null, "kinetic_energy_and_motion": "C 78%, H 20%; stretches C–C"}, {"frequency_cm-1": 1171, "symmetry": "B2", "area_percent_of_strongest": null, "kinetic_energy_and_motion": "C 75%; stretches C–C"}, {"frequency_cm-1": 1238, "symmetry": "B2", "area_percent_of_strongest": null, "kinetic_energy_and_motion": "H 74%, C 25%; bends C₁₂H₈N₂ groups"}, {"frequency_cm-1": 1241, "symmetry": "A1", "area_percent_of_strongest": null, "kinetic_energy_and_motion": "H 74%, C 25%; bends C₁₂H₈N₂ groups"}, {"frequency_cm-1": 1255, "symmetry": "A1", "area_percent_of_strongest": null, "kinetic_energy_and_motion": "H 71%, C 28%; bends C₁₂H₈N₂ groups"}, {"frequency_cm-1": 1256, "symmetry": "B2", "area_percent_of_strongest": null, "kinetic_energy_and_motion": "H 69%, C 27%; bends C₁₂H₈N₂ groups"}, {"frequency_cm-1": 1293, "symmetry": "E", "area_percent_of_strongest": null, "kinetic_energy_and_motion": "C 72%, N 22%"}, {"frequency_cm-1": 1296, "symmetry": "E", "area_percent_of_strongest": null, "kinetic_energy_and_motion": "C 73%, N 22%"}, {"frequency_cm-1": 1348, "symmetry": "E", "area_percent_of_strongest": null, "kinetic_energy_and_motion": "H 66%, C 26%; bends C₁₂H₈N₂ groups"}, {"frequency_cm-1": 1352, "symmetry": "A1", "area_percent_of_strongest": null, "kinetic_energy_and_motion": "C 79%, H 21%; stretches C–C"}, {"frequency_cm-1": 1354, "symmetry": "B2", "area_percent_of_strongest": null, "kinetic_energy_and_motion": "C 78%, H 22%; stretches C–C"}, {"frequency_cm-1": 1358, "symmetry": "E", "area_percent_of_strongest": null, "kinetic_energy_and_motion": "H 59%, C 36%; bends C₁₂H₈N₂ groups"}, {"frequency_cm-1": 1444, "symmetry": "E", "area_percent_of_strongest": null, "kinetic_energy_and_motion": "H 47%, C 45%"}, {"frequency_cm-1": 1463, "symmetry": "E", "area_percent_of_strongest": null, "kinetic_energy_and_motion": "H 53%, C 35%"}, {"frequency_cm-1": 1512, "symmetry": "B2", "area_percent_of_strongest": null, "kinetic_energy_and_motion": "C 51%, H 44%"}, {"frequency_cm-1": 1513, "symmetry": "A1", "area_percent_of_strongest": null, "kinetic_energy_and_motion": "C 51%, H 44%"}, {"frequency_cm-1": 1537, "symmetry": "A1", "area_percent_of_strongest": null, "kinetic_energy_and_motion": "C 56%, H 40%"}, {"frequency_cm-1": 1538, "symmetry": "B2", "area_percent_of_strongest": null, "kinetic_energy_and_motion": "C 56%, H 40%"}, {"frequency_cm-1": 1556, "symmetry": "E", "area_percent_of_strongest": null, "kinetic_energy_and_motion": "C 75%, N 18%"}, {"frequency_cm-1": 1560, "symmetry": "E", "area_percent_of_strongest": null, "kinetic_energy_and_motion": "C 76%, N 15%; stretches C–C"}, {"frequency_cm-1": 1622, "symmetry": "A1", "area_percent_of_strongest": null, "kinetic_energy_and_motion": "C 84%; stretches C–C antisymmetrically"}, {"frequency_cm-1": 1625, "symmetry": "B2", "area_percent_of_strongest": null, "kinetic_energy_and_motion": "C 83%; stretches C–C antisymmetrically"}, {"frequency_cm-1": 1635, "symmetry": "A1", "area_percent_of_strongest": null, "kinetic_energy_and_motion": "C 81%; stretches C–C antisymmetrically"}, {"frequency_cm-1": 1637, "symmetry": "B2", "area_percent_of_strongest": null, "kinetic_energy_and_motion": "C 81%; stretches C–C antisymmetrically"}, {"frequency_cm-1": 2277, "symmetry": "B2", "area_percent_of_strongest": null, "kinetic_energy_and_motion": "C 100%; stretches C–C antisymmetrically"}, {"frequency_cm-1": 2277, "symmetry": "A1", "area_percent_of_strongest": null, "kinetic_energy_and_motion": "C 100%; stretches C–C antisymmetrically"}, {"frequency_cm-1": 3180, "symmetry": "E", "area_percent_of_strongest": null, "kinetic_energy_and_motion": "H 92%; stretches C–H"}, {"frequency_cm-1": 3181, "symmetry": "A1", "area_percent_of_strongest": null, "kinetic_energy_and_motion": "H 92%; stretches C–H"}, {"frequency_cm-1": 3181, "symmetry": "B2", "area_percent_of_strongest": null, "kinetic_energy_and_motion": "H 92%; stretches C–H"}, {"frequency_cm-1": 3190, "symmetry": "B2", "area_percent_of_strongest": null, "kinetic_energy_and_motion": "H 92%; stretches C–H"}, {"frequency_cm-1": 3190, "symmetry": "A1", "area_percent_of_strongest": null, "kinetic_energy_and_motion": "H 92%; stretches C–H"}, {"frequency_cm-1": 3191, "symmetry": "E", "area_percent_of_strongest": null, "kinetic_energy_and_motion": "H 92%; stretches C–H"}, {"frequency_cm-1": 3195, "symmetry": "E", "area_percent_of_strongest": null, "kinetic_energy_and_motion": "H 91%; stretches C–H"}, {"frequency_cm-1": 3196, "symmetry": "A1", "area_percent_of_strongest": null, "kinetic_energy_and_motion": "H 91%; stretches C–H"}, {"frequency_cm-1": 3196, "symmetry": "B2", "area_percent_of_strongest": null, "kinetic_energy_and_motion": "H 91%; stretches C–H"}, {"frequency_cm-1": 3212, "symmetry": "E", "area_percent_of_strongest": null, "kinetic_energy_and_motion": "H 92%; stretches C–H"}, {"frequency_cm-1": 3215, "symmetry": "B2", "area_percent_of_strongest": null, "kinetic_energy_and_motion": "H 91%; stretches C–H"}, {"frequency_cm-1": 3216, "symmetry": "A1", "area_percent_of_strongest": null, "kinetic_energy_and_motion": "H 91%; stretches C–H"}], "optical_modes_by_where_symmetry_allows_them": {"Raman": "26A1 + 12B1", "Raman and infrared": "26B2 + 45E", "neither Raman nor infrared": "11A2"}, "mean_electronic_permittivity": 2.88}, "ground_state": {"method": "r²SCAN+rVV10", "program": "dft", "energy_above_hull_meV_per_atom": 310, "magnetic_order": "none"}, "notes_on_the_results": {"notes": ["Its lines under 50 cm⁻¹ aren't counted among the strongest, in the shares or in the efficiencies. They lie close to the laser's own line, and their areas go nearly as the inverse square of an unsure frequency. As calculated, and in percent of the strongest line above 50 cm⁻¹, those areas are 184 at 24, 4 at 30 and under 1 at 49 cm⁻¹.", "By the unsettled areas, the line of largest area above 50 cm⁻¹, at 2277 cm⁻¹ and of symmetry A1, has an efficiency of 1099 × 10⁻⁹ per cm and steradian, and 39% of the area of all the transverse lines above 50 cm⁻¹. Together, they have 2784 × 10⁻⁹ per cm and steradian.", "No strongest line or area counts as a value, since the structure is unstable as calculated.", "In the vibration at 2277 cm⁻¹, with the largest move of an atom taken as 0.1 Å, the first-order changes of length include −0.11 to +0.20 Å for C–C (1.21 to 1.41 Å long, and changing most at 1.21).", "For the three strongest lines above 50 cm⁻¹ by the unsettled areas, the sites with at least 15% of the kinetic energy are: C3 (49%) and C2 (49%) in the A1 line at 2277 cm⁻¹; C4 (29%) and C1 (29%) in the A1 line at 1168 cm⁻¹; C8 (38%) and C6 (34%) in the A1 line at 1622 cm⁻¹. An element's sites are numbered in the structure's order.", "With a least direct gap of only 2.13 eV in r²SCAN+rVV10, the Raman strengths are rough, and in our test a gap of 1.2 eV gave ZnO the wrong strongest line. They grow fast as a gap narrows, so any error in the gap shows in them, and a laser of 2.33 eV that is near the real gap, or above it, gives other strengths, by resonance.", "An imaginary frequency means that in r²SCAN+rVV10 the crystal would distort along that vibration. Moving the atoms along the vibration at 65i cm⁻¹ would lower the space group to P-4.", "An imaginary mode, A2 at 65i cm⁻¹, isn't Raman-active, and so isn't among the lines."]}, "run_times": {"this_property": ["r²SCAN+rVV10 finite-difference Γ-point phonons with their ground state (56 atoms, 32 k-points): 20 min on 16 vCPUs (Intel Xeon).", "r²SCAN DFPT permittivity and Born charges with their ground state (56 atoms, 32 k-points, further k-points of its own for the field's response): 70 s on 16 vCPUs (Intel Xeon).", "r²SCAN DFPT Raman tensors and χ⁽²⁾ with their ground state (56 atoms, 32 k-points, further k-points of its own for the field's response): 3.6 min on 16 vCPUs (Intel Xeon).", "Together these used 6.5 vCPU-hours."]}}